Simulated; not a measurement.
{"formula": "Hf6NiSb2", "space_group": "P-62m", "property": "electron–phonon coupling and superconductivity", "method": {"name": "Harmonic phonons and their coupling to the electrons by linear response in r²SCAN, without spin–orbit coupling, and then the isotropic Eliashberg equations, with an assumed μ* of 0.13, the conventional value (arXiv:cond-mat/9604124), which we take at the phonons' root mean square energy", "program": "dft", "known_error": "In our tests on 39 superconductors it gave 0.3 to 5.5 times the measured transition temperature, and typically 1.3 times, on 20 its λ was typically 1.5 times the value inferred from experiment, and a few metals that hardly superconduct, or don't, got transitions of up to 12 K."}, "notes": ["The mesh of phonons stands for a supercell 14 Å wide. The electrons' smearing of 0.4 eV, with which the phonons were calculated, can hide a weak charge-density wave. For the sums over the Fermi surface, the phonons and their coupling were interpolated onto a much denser mesh.", "The anisotropic transition temperature is from equations that let the gap vary over the Fermi surface, and follow the density of states away from the Fermi level.", "A transition temperature of zero means that none was found down to 0.1 K."], "structure": {"cell": {"a": 7.676, "c": 3.614}, "sites": [["Hf", "3f", 0.3988, 0, 0], ["Hf", "3g", 0.7604, 0, 0.5], ["Ni", "1a", 0, 0, 0], ["Sb", "2d", "1/3", "2/3", 0.5]], "relaxed_in": "r²SCAN", "starting_structure": "a calculated one from the Materials Project"}, "values": {"electron_phonon_coupling_lambda": 0.36, "lambda_by_the_element_that_moves": {"Hf": 0.27, "Ni": 0.04, "Sb": 0.05}, "three_lowest_branches_share_of_lambda_percent": 28, "most_strongly_coupled_share_of_the_zone_that_gives_half_of_lambda_percent": 35, "superconducting_temperature_K": 0.0, "superconducting_temperature_at_other_mu_star_K": {"0.10": 0.28, "0.16": 0}, "superconducting_temperature_anisotropic_K": 0.13, "sommerfeld_coefficient_with_phonon_enhancement_mJ_per_K2_per_mol_of_formula_units": 16, "states_of_both_spins_at_fermi_level_per_eV_per_atom": 0.56, "plasma_energy_eV": 3.3, "root_mean_square_fermi_speed_1e6_m_per_s": 0.39, "coupling_weighted_logarithmic_mean_phonon_energy_meV": 13, "coupling_weighted_root_mean_square_phonon_energy_meV": 15, "lambda_times_mean_square_phonon_energy_meV2": 81, "phonon_energy_below_which_half_of_lambda_lies_meV": 12, "highest_phonon_energy_meV": 30}, "ground_state": {"method": "r²SCAN", "program": "dft", "energy_above_hull_meV_per_atom": 0, "magnetic_order": "none"}, "notes_on_the_results": {"notes": ["With an eighth of the points on the mesh for the Fermi surface, λ comes out within 1%. The full mesh's density of states is within 3% of the converged one. The phonons' own mesh wasn't refined."]}, "run_times": {"this_property": ["r²SCAN single point, 2 runs (9 atoms): 8 s (63 k-points) and 49 s (686 k-points) on 4 vCPUs.", "r²SCAN relaxation (9 atoms, 250 k-points, 4 steps): 21 s on 16 vCPUs (Intel Xeon).", "r²SCAN DFPT electron–phonon coupling with its ground state, Boltzmann resistivity and Eliashberg equations (9 atoms, 128 k-points, 16-point q-mesh, 3,456-point fine k- and q-mesh): 14 min on 60 vCPUs (Intel Xeon).", "Together these used 15 vCPU-hours."]}}